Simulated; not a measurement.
{"formula": "CuAlCl4", "space_group": "P-42c", "property": "point defect", "of": {"defect": "Cu vacancy"}, "method": {"name": "r²SCAN supercell at one k-point, searched from several starting structures in PBEsol, corrected for its size, and set against HSE06's band edges", "program": "VASP 6.6.1, with our DFT code for the band edges and the permittivity, and pydefect 0.10.1 for the correction", "known_error": "This sort of defect wasn't checked systematically, but donors' levels deeper than 0.1 eV were 0.4 eV from measured ones on average, and anion vacancies' 0.6 eV, and localised holes were up to 0.8 eV too deep; formation energies were 0.5 eV off for Schottky and Frenkel pairs, nearly all in halides, and a like calculation of neutral oxygen vacancies was 0.8 eV off."}, "notes": ["Charges from +1 to −1 were calculated, in a supercell of 48 atoms whose images lie 10.9 Å apart. There, at one mean-value k-point, away from Γ, VASP relaxed six defect structures with PBEsol, and then, with r²SCAN, the best at each charge that the defect held. A relaxation stops, often at its first step in the second functional, once it is predicted to gain under 4 meV more in the first or 8 meV in the second, and that gain is counted. One that runs out of steps may have up to 50 meV left. The size correction (after Kumagai and Oba) uses a static permittivity of 4.1 to 5.4 by axis.", "The remaining notes are on the crystal's structure and ground state.", "r²SCAN puts Cu's and Ag's filled d levels too high, so such a compound's gap is typically 1 to 2 eV too narrow, and can close."], "caution": "Some of these results are doubtful; see the notes after them.", "structure": {"cell": {"a": 5.432, "c": 10.016}, "sites": [["Cu", "2e", 0, 0, 0], ["Al", "2b", 0.5, 0, 0.25], ["Cl", "8n", 0.2329, 0.2711, 0.6278]], "relaxed_in": "r²SCAN", "starting_structure": "a calculated one from the Materials Project"}, "values": {"host_band_gap_eV": 4.49, "stable_charges": [0, -1], "further_charges_may_be_stable": true, "transition_levels": [{"charges": "0/-1", "above_valence_band_eV": 1.28, "below_conduction_band_eV": 3.21, "kind": "hole localised at the defect"}], "formation_energy_with_fermi_level_at_valence_band_top_eV": {"0": 0.29, "-1": 1.56}, "formation_energy_with_fermi_level_in_mid_gap_eV": -0.68, "growth_for_these_energies": {"favours_the_defect": "most", "chemical_potentials_from_elements_at_0_K_eV": {"Cu": -0.07}, "in_equilibrium_with": ["Cl₂ gas at 1000 K and 1 bar", "solid AlCl₃ from the Materials Project"]}, "opposite_growth": {"chemical_potentials_from_elements_at_0_K_eV": {"Cu": 0.0}, "in_equilibrium_with": ["elemental Cu"], "adds_to_formation_energy_eV": 0.07}, "unpaired_electrons": {"0": 1, "-1": 0}, "capture_of_a_carrier": {"charge_before": 0, "captures": "electron", "zero_phonon_line_eV": 3.21, "relaxation_energy_eV": 0.49, "mean_phonon_energy_meV": 42, "huang_rhys_factor": 11.5, "classical_barrier_to_nonradiative_capture_eV": 3.81, "emission_peak_if_radiative_eV": 2.73, "emission_width_at_300_K_eV": 0.41}}, "ground_state": {"method": "r²SCAN", "program": "our DFT code", "energy_above_hull_meV_per_atom": 0, "magnetic_order": "none"}, "notes_on_the_results": {"notes": ["Aligned by the mean electrostatic potential, HSE06's valence-band top lies 1.21 eV below r²SCAN's, and its conduction-band bottom 0.23 eV above r²SCAN's, whose gap is 3.05 eV with the supercell's settings. Unless it is said below, a deep level stays put while those edges move, so its depth changes by that edge's shift.", "At the level (0/−1) the hole is localised on a single Cu (one with 4 Cl neighbours). Its energy is taken from the orbital that it empties, in the distorted cell with that orbital filled, since r²SCAN would spread it out, and moves with the valence-band top from r²SCAN to HSE06. It isn't known whether the defect can turn positive, since no starting structure put a second hole into the first one's distortion.", "At a charge of −1, its 4 nearest Cl (at first 2.33 Å away) move about 0.05 Å outwards. At a charge of 0 the defect has the localised hole. 88% of its orbital is on one Cu. The Cu's 4 bonds to Cl, of 2.31 Å, shorten by 0.02 Å.", "At a charge of 0 the defect can capture an electron from the conduction-band bottom, which frees 3.21 eV. The atoms then move, by 3.9 amu^½ Å in mass-weighted distance, and give 0.49 eV to phonons, so the emission peaks at 2.73 eV. Of that relaxation, 0.22 eV is the correction for the cell's size, mostly for the ions' polarisation beyond it. The motion and its forces are only those within the cell. By the forces that set off that motion, the phonons' mean energy is 42 meV, and so the Huang–Rhys factor is 12. That makes the band 0.34 eV wide at half its height in the cold, and 0.41 eV at 300 K. The two states' parabolas cross 3.8 eV up, which is the classical barrier to capture without light. Any error in HSE06's gap passes into these energies. Stiff modes rule the phonons' mean energy, so the Huang–Rhys factor is a lower bound. The electron is taken from its band's edge, though by this method it first traps itself in this crystal, by 0.64 eV, which would lower the zero-phonon line by as much. In our tests in GaN, this method's emission peaks were 0.15 to 0.9 eV too low.", "By this method a hole also traps itself in the perfect crystal, by 0.26 eV, so no more than the rest of its depth binds it to the defect.", "Cl₂ is taken as no richer than at 1000 K and 1 bar, and all else is at 0 K. With the Fermi level less than 2.93 eV below the conduction-band bottom its energy is below zero, so it would form until it had pushed the Fermi level back.", "HSE06 often makes so wide a gap too narrow, by a few tenths of an eV or, in the widest, by over 2 eV, so levels may lie further from one edge or both than is given, and one just inside the true gap may be missed. The edges' error also passes into the formation energies of charged states, and of those with a shallow or localised carrier."]}, "run_times": {"this_property": ["Our DFT code, r²SCAN single point (12 atoms, 36 k-points): 6 s on 4 vCPUs (Intel Xeon 6975P-C).", "Our DFT code, HSE06 single point with band energies (12 atoms, 18 k-points, bands at 1 k-point): 29 s on 16 vCPUs (AMD EPYC).", "Our DFT code, r²SCAN single point with band energies (12 atoms, 64 k-points, bands at 4 k-points): 13 s on 4 vCPUs (AMD EPYC).", "Our DFT code, r²SCAN DFPT Γ-point phonons, permittivity and Born charges with their ground state (12 atoms, 36 k-points, further k-points of its own for the field's response): 62 s on 4 vCPUs (Intel Xeon 6975P-C).", "pydefect, finite-size charge corrections, 9 runs: 2 to 5 s each on 4 vCPUs, summing to 25 s.", "Its runs, timed or not, include those on the perfect crystal, and any on an element, but not those behind its hull of competing phases."]}}